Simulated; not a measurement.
{"formula": "Cu2Al2Te3Se", "space_group": "C2", "property": "point defect", "of": {"defect": "Al vacancy"}, "method": {"name": "HSE06 supercell at one k-point, with the atoms held where r²SCAN+rVV10 left them after a search in PBEsol, and corrected for its size", "program": "VASP 6.6.1, with our DFT code for the band gap and the permittivities, and pydefect 0.10.1 for the correction", "known_error": "This sort of defect wasn't checked systematically, but donors' levels deeper than 0.1 eV were 0.3 eV from measured ones on average, and anion vacancies' 0.5 eV."}, "notes": ["Charges from +3 to −3 were calculated, in a supercell of 48 atoms whose images lie 11.0 Å apart. There, at one mean-value k-point, away from Γ, VASP relaxed 45 defect structures with PBEsol, and then, with r²SCAN+rVV10, the best at each charge that the defect held. A relaxation stops, often at its first step in the second functional, once it is predicted to gain under 4 meV more in the first or 8 meV in the second, and that gain is counted. One that runs out of steps may have up to 50 meV left. The size correction (after Kumagai and Oba) uses a static permittivity of 9.7 to 10.1 by axis.", "At a charge of −1 or above, the vacancy's holes can bond the anions around it in many ways. So further starting structures brought those anions together, or moved one towards the empty site. The most promising new structures, if any, were also relaxed in r²SCAN+rVV10, and count where it finds them clearly lower. A still lower one isn't ruled out.", "Each charge's spin was chosen at a k-point that splits degenerate levels, and in PBEsol unless another came close there, so a higher one may be the true one.", "The remaining notes are on the crystal's structure and ground state.", "r²SCAN+rVV10 puts Cu's and Ag's filled d levels too high, so such a compound's gap is typically 0.6 to 1.1 eV too narrow, and can close."], "caution": "Some of these results are doubtful; see the notes after them.", "structure": {"cell": {"a": 13.076, "b": 5.901, "c": 5.909, "beta": 116.39}, "sites": [["Cu", "4c", 0.1195, 0, 0.8569], ["Al", "4c", 0.1204, 0.474, 0.3827], ["Te", "2a", 0, 0.7421, 0], ["Te", "4c", 0.2498, 0.7359, 0.7594], ["Se", "2b", 0, 0.236, 0.5]], "relaxed_in": "r²SCAN+rVV10", "starting_structure": "a calculated one from the Open Quantum Materials Database"}, "values": {"host_band_gap_eV": 2.05, "stable_charges": [0, -1, -2, -3], "further_charges_may_be_stable": true, "transition_levels": [{"charges": "0/-1", "above_valence_band_eV": null, "below_conduction_band_eV": null}, {"charges": "-1/-2", "above_valence_band_eV": null, "below_conduction_band_eV": null}, {"charges": "-2/-3", "above_valence_band_eV": null, "below_conduction_band_eV": null}]}, "ground_state": {"method": "r²SCAN+rVV10", "program": "our DFT code", "energy_above_hull_meV_per_atom": 13, "magnetic_order": "none"}, "notes_on_the_results": {"notes": ["VASP then ran HSE06 on five of the defect's structures and on the perfect cell, with the atoms held. Those are the states that were stable in r²SCAN or might become so, and the hybrid hasn't tested any other charge. The valence-band top is the perfect cell's highest level, moved by r²SCAN's step from its k-point to the true top, and the gap of 2.0 eV is HSE06's by our DFT code. These values leave out spin–orbit coupling, which narrows the ground state's gap by 0.10 eV.", "A carrier is widely spread in the hybrid. In so small a cell its exchange with itself and the size correction then make its level too deep, so that isn't settled. In our tests such acceptors came out 0.15 to 0.35 eV deeper than measured.", "A charge of +1 isn't counted, since its last carriers are probably the band's own, which only so small a cell holds near the defect.", "As the Fermi level rises through the gap, the defect's charge seems to go from +1 to 0, then −1, then −2, then −3. (+1/0) isn't settled, and came out 0.03 eV above the valence-band top and 2.02 eV below the conduction-band bottom. (0/−1) isn't settled, and came out 0.24 eV above the valence-band top and 1.80 eV below the conduction-band bottom. (−1/−2) isn't settled, and came out 0.71 eV above the valence-band top and 1.34 eV below the conduction-band bottom. (−2/−3) isn't settled, and came out 1.16 eV above the valence-band top and 0.89 eV below the conduction-band bottom.", "Counting from the valence-band top, the study from r²SCAN+rVV10's energies, in the same gap, has (0/−1) at 0.14 eV; (−1/−2) at 0.50 eV; (−2/−3) at 0.91 eV. Not all of that study's levels are settled.", "At a charge of −3, its nearest Se (at first 2.43 Å away) moves about 0.05 Å inwards, and its 3 nearest Te (at first 2.62 Å away) move about 0.15 Å inwards. At a charge of −2, with one unpaired electron and 42% of the atoms' spin on two Te, its nearest Se (at first 2.43 Å away) moves about 0.05 Å inwards, and its 3 nearest Te (at first 2.62 Å away) move about 0.2 Å inwards. At a charge of −1, with two unpaired electrons and 41% of the atoms' spin on three Te, its nearest Se (at first 2.43 Å away) moves about 0.05 Å inwards, and its 3 nearest Te (at first 2.62 Å away) move about 0.2 Å inwards. At a charge of 0, with one unpaired electron, its nearest Se (at first 2.43 Å away) moves about 0.05 Å inwards, and its 3 nearest Te (at first 2.62 Å away) move about 0.2 Å inwards. At a charge of +1, with two unpaired electrons and 38% of the atoms' spin on two Te and one Se, its nearest Se (at first 2.43 Å away) moves by under 0.05 Å on average, and its 3 nearest Te (at first 2.62 Å away) move about 0.2 Å inwards.", "At a charge of +1, 0, −1 and −2 a carrier has a wide orbital, which in so small a cell gains up to 0.11 eV too much by exchange with itself, so it may be bound that much less.", "The study in r²SCAN has these doubts, which the hybrid hasn't tested. With the Fermi level at the conduction-band bottom, Cu on Al's site and a distant vacancy of Cu together cost 1.3 eV less, so there this vacancy may turn into such a pair.", "In r²SCAN another spin lay about as low at a charge of 0 and −1. The hybrid wasn't run with that spin, so such a charge may be more stable than it seems here."]}, "run_times": {"this_property": ["Our DFT code, r²SCAN single point, 2 runs (8 atoms): 12 s (48 k-points) and 21 s (200 k-points) on 4 vCPUs (AMD EPYC).", "Our DFT code, r²SCAN single point with band energies, 3 runs (8 atoms): from 11 s (48 k-points, bands at 20 k-points) to 24 s (48 k-points, bands at 106 k-points) on 4 vCPUs (AMD EPYC), summing to 57 s.", "Our DFT code, HSE06 single point with band energies (8 atoms, 75 k-points, bands at 3 k-points): 2.0 min on 16 vCPUs (AMD EPYC).", "Our DFT code, r²SCAN DFPT Γ-point phonons, permittivity and Born charges with their ground state (8 atoms, 128 k-points, further k-points of its own for the field's response): 1.7 min on 16 vCPUs (AMD EPYC).", "pydefect, finite-size charge corrections, 52 runs: 2 to 4 s each on 4 vCPUs (AMD EPYC), summing to 2.4 min.", "Its runs, timed or not, include those on the perfect crystal, and the semilocal search for the defect's structures."]}}